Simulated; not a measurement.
{"subject": "InAs with Te on 6.25% of the As sites (1.1×10²¹ cm⁻³)", "series": ["Dopants on 6.25% of the As sites of InAs (1.1×10²¹ cm⁻³)", "Te on As in InAs"], "host": {"name": "InAs", "space_group": "F-43m", "conventional_vectors_ang": {"a": [6.082, 0.0, 0.0], "b": [0.0, 6.082, 0.0], "c": [0.0, 0.0, 6.082]}, "about": "Its lattice was relaxed beforehand in our DFT code, with r²SCAN+rVV10.", "conduction_edge_at": "Γ", "valence_edge_at": "Γ"}, "cell": {"about": "One neutral dopant in a periodic cell with the undoped lattice, so the dopants form an ordered array, all of them substitutional, with no pairs, clusters or compensating defects. It doesn't show whether so much can be dissolved, or how much of it would be active in a real sample. In particular, one neutral dopant can't form a negative DX centre by taking another's electron.", "formula": "In16As15Te", "nearest_dopants_apart_ang": 10.5, "vectors_ang": [[-6.082, 6.082, 6.082], [6.082, -6.082, 6.082], [6.082, 6.082, -6.082]]}, "structure": {"method": "r²SCAN in VASP 6.6.1 (our patched build), on a k-mesh of 3×3×3, through Γ, with our own optimiser. PBEsol first relaxed 6 starts with no symmetry in a cell of 64 atoms: the dopant on its site, with its neighbours moved out or in, with a bond broken in either of two ways, and shaken. r²SCAN then relaxed the lowest few there, each with the symmetry that it nearly had, and the best once more with no symmetry and a bond stretched. The lowest, and up to three others that might be lower at this concentration, were then relaxed in this cell. A form with less symmetry is taken only if it's lower by about 0.03 eV. In r²SCAN, a dopant whose valence differs from the replaced atom's began with a moment, and unless one is given lost it, or was lower without it. A hybrid's own relaxation, which wasn't run, might trap a carrier that this leaves free.", "site": "As site, beside 4 In", "point_group": "-43m", "keeps_the_site's_symmetry": true, "dopant's_move_ang": 0.0, "bonds_ang": ["In 2.870", "In 2.870", "In 2.870", "In 2.870"], "the_replaced_atom's_bonds_ang": ["In 2.634", "In 2.634", "In 2.634", "In 2.634"], "atoms_near_the_dopant_ang": ["Te 0.000 0.000 0.000", "In -1.657 1.657 1.657", "In -1.657 -1.657 -1.657", "In 1.657 -1.657 1.657", "In 1.657 1.657 -1.657"]}, "lattice_strain": {"method": "r²SCAN in VASP 6.6.1 (our patched build): the doped cell's stress, less the undoped cell's and corrected for the plane waves' cutoff and the forces left on its atoms, over the host's stiffness. This is the strain that would free the cell, to first order, averaged over the dopant's orientations. It includes the free carriers' own effect. The bands below are at the undoped lattice, and the gap's further change is the undoped host's under this strain, in r²SCAN.", "known_error": "Against measured lattices, for 17 dopants in Si, Ge, diamond, GaAs, GaSb and two oxides, the median error in the strain over the dopants' density was 0.25 Å³, or 9%, with every sign right, which passed our check. In those oxides, Nb's in SrTiO₃ was 1% too large, and Sn's in In₂O₃ 37% too small. It has no layered host. ", "mean_linear_strain_percent": 0.853, "linear_strain_over_the_dopants'_density_ang3": 7.67, "gap's_further_change_eV": -0.141}, "bands": {"method": "Each method is a self-consistent run in VASP 6.6.1 (our patched build) on the structure above, with a Gaussian smearing of 0.08 eV and no spin–orbit coupling. Our own script unfolds its orbitals by projecting them on the host's Bloch states. A doped cell's band edge is where most of the weight of the host's edge state has gone, so the dopant's own states may lie in the gap beyond it. Where the dopant splits degenerate states, an edge or valley is the mean of those that fold onto one k-point of the cell. Changes are from the same cell with no dopant, and an edge's own shift is against the mean potential at the cores of the host's atoms beyond the dopant's neighbours. A share on an atom is that of the weight within all the atoms' spheres. Carriers count as free where over half of their orbital (or 35%, if that gives a whole number of them) lies on the host's few states nearest the edge, or nearly all on its nearest dozen, and the edge itself holds some. Two filled orbitals that share one such state evenly count as one. The plane waves reach 330 eV, with the PAW files As_GW, In_d_GW and Te_GW. The undoped host's Fermi surface for that many carriers comes from fine k-meshes of its primitive cell, in the same method, at 0 K, and gives the rigid bands' values. The unfolded band's shift and slope at 4 pairs of k-points then give the values with the dopant, and those with the same carriers in a uniform background in its place. Those points lie away from the array's Bragg planes, on HSE06's surface for the nearest of 0.5, 1, 2 or 3 carriers in the cell. An ordered array also slows an orbital just by mixing in the host's states that it folds nearby, as a random alloy wouldn't. So the slope is divided by that which the same mixture of up to 14 of the nearest would have in the rigid bands. The Fermi level and the edges keep the array's repulsion between those states, except among nearly level ones, whose mean is taken. The optical mass is ne²/ε₀ωp², with ωp unscreened, so a measured plasma edge lies lower by about √ε∞. It has no enhancement by phonons. None of these functionals has the carriers' dynamical screening, which narrows a real doped crystal's gap, and only the hybrid has part of their exchange. The absorption edge is the lowest vertical transition that the carriers don't block, whether or not it's allowed, with no excitons or band tails. The band that holds no carriers is taken to shift as its edge does. The array folds host states near the conduction edge onto each other, and the dopant's self-consistent potential mixes them. The scattering potential is the root-mean-square matrix element between those that first become nearly level, about 1.19 eV from the edge and 1.03 Å⁻¹ apart, times the cell's volume. Where a second band is nearly level at the same wavevector, the mean includes the element with it too, which may be zero by symmetry. In the Born approximation the rate of scattering between them goes as its square. It isn't a mobility, and says nothing of scattering between other states. It's left out where the dopant mixes them strongly with further levels.", "known_error": "The masses missed our check against measured plasma energies: for 10 pairs of host and dopant, HSE06's median error was 32%, and the meta-GGAs' 19 to 34%. In HSE06, Mo in In₂O₃ got no mass, and counts as a miss. P in Ge was within 1%, Sn in In₂O₃ about 10% too light, C in GaAs 45% too heavy, and Nb in SrTiO₃ 65% too light. Two labs' masses for Al in ZnO themselves differ by a factor of 1.8. The rise of the absorption edge, or of the Fermi level over the valence edge, missed our check: for 10 donors in oxides and GaN, HSE06's was always above the measured one, by a median of 0.24 eV, or 82%, and the meta-GGAs' by 0.23 to 0.29 eV. It had the right order in 39 of the 41 pairs of one lab's samples that differ by over 0.05 eV. The gap's narrowing by carriers missed our check: for Si in β-Ga₂O₃ and Zn in GaAs, HSE06 gave only about 12% of that inferred from measurements, and the meta-GGAs about 5%. In our tests on F in ZnO and Al in Si, a cutoff of 620 eV with finer grids moved the meta-GGAs' change of gap, Fermi level and mass by at most 1%. For Al in 54 atoms of Si, a finer k-mesh moved HSE06's by 3%, 1% and under 1%. The array's shape matters. For 147 dopants in two shapes of cell, scaled to one concentration, r²SCAN's change of gap differed by a median of 0.012 eV (28% of it), and for one in ten by over 0.04 eV, or more than its own size. Between two shapes of cell, for 120 donors and acceptors in r²SCAN, the dopant's effect on the Fermi level differed by a median of 0.006 eV (2% of its depth), and for one in ten by over 0.04 eV (9%). Its effect on the mass differed by under 4% of the mass for nine in ten. ", "HSE06, a screened hybrid": {"k_mesh": "2×2×2, shifted off Γ", "spin": "It was run without spin.", "outcome": "Each dopant gives 1 free electron to the host's conduction band, or 1.1×10²¹ cm⁻³.", "undoped_gap_eV": 0.377, "gap_change_eV": 0.034, "conduction_edge": {"shift_eV": -0.069, "weight_kept_percent": 99, "on_the_dopant_percent": 2.0}, "valence_edge": {"shift_eV": -0.103, "weight_kept_percent": 99, "on_the_dopant_percent": 5.2}, "free_electrons": {"with_the_dopant": {"fermi_level_above_the_conduction_edge_eV": 1.48, "fermi_level_above_the_valence_edge_eV": 1.892, "absorption_edge's_rise_eV": 1.624, "optical_mass_in_electron_masses": 0.246, "unscreened_plasma_energy_eV": 2.5}, "undoped_in_a_uniform_background": {"gap_change_eV": -0.055, "fermi_level_above_the_conduction_edge_eV": 1.519, "absorption_edge's_rise_eV": 1.573, "optical_mass_in_electron_masses": 0.246, "unscreened_plasma_energy_eV": 2.49}, "undoped_with_rigid_bands": {"fermi_level_above_the_conduction_edge_eV": 1.501, "absorption_edge's_rise_eV": 1.61, "optical_mass_in_electron_masses": 0.247, "unscreened_plasma_energy_eV": 2.49, "states_at_the_fermi_level_per_eV_cm3": 5e+21}}, "band_at_the_fermi_surface": {"slope_over_the_undoped_band's": 1.0, "at_each_pair_of_k_points": [1.0, 1.01, 1.01, 1.01], "with_only_the_seven_nearest_put_down_to_the_array": 1.0, "with_the_array's_own_slowing": 0.99, "weight_kept_percent": 98, "on_the_dopant_percent": 2.8, "mostly_in_its_shell": "p", "on_the_replaced_atom_when_undoped_percent": 3.0}, "scattering_potential_for_electrons_eV_ang3": 16.0}, "r²SCAN, a meta-GGA": {"k_mesh": "6×6×6, shifted off Γ", "spin": "It was run without spin.", "outcome": "Each dopant gives 1 free electron to the host's conduction band, or 1.1×10²¹ cm⁻³.", "gap_change_eV": 0.069, "conduction_edge": {"shift_eV": -0.029, "weight_kept_percent": 99, "on_the_dopant_percent": 1.8}, "valence_edge": {"shift_eV": -0.098, "weight_kept_percent": 99, "on_the_dopant_percent": 5.2}, "free_electrons": {"with_the_dopant": {"fermi_level_above_the_conduction_edge_eV": 1.413, "fermi_level_above_the_valence_edge_eV": 1.61, "absorption_edge's_rise_eV": 1.582, "optical_mass_in_electron_masses": 0.254, "unscreened_plasma_energy_eV": 2.46}, "undoped_in_a_uniform_background": {"gap_change_eV": -0.015, "fermi_level_above_the_conduction_edge_eV": 1.451, "absorption_edge's_rise_eV": 1.536, "optical_mass_in_electron_masses": 0.254, "unscreened_plasma_energy_eV": 2.45}, "undoped_with_rigid_bands": {"fermi_level_above_the_conduction_edge_eV": 1.45, "absorption_edge's_rise_eV": 1.55, "optical_mass_in_electron_masses": 0.254, "unscreened_plasma_energy_eV": 2.46, "states_at_the_fermi_level_per_eV_cm3": 5.3e+21}, "rigid_bands'_change_with_spin_orbit_coupling": {"fermi_level's_depth_eV": -0.004, "optical_mass_percent": 0}}, "band_at_the_fermi_surface": {"slope_over_the_undoped_band's": 1.0, "at_each_pair_of_k_points": [0.99, 1.0, 1.0, 1.0], "with_only_the_seven_nearest_put_down_to_the_array": 1.0, "with_the_array's_own_slowing": 0.99, "weight_kept_percent": 98, "on_the_dopant_percent": 2.8, "mostly_in_its_shell": "p", "on_the_replaced_atom_when_undoped_percent": 2.8}, "scattering_potential_for_electrons_eV_ang3": 17.0}, "TASK, a meta-GGA made for band gaps": {"k_mesh": "6×6×6, shifted off Γ", "spin": "It was run without spin.", "outcome": "Each dopant gives 1 free electron to the host's conduction band, or 1.1×10²¹ cm⁻³.", "gap_change_eV": 0.055, "conduction_edge": {"shift_eV": -0.048, "weight_kept_percent": 99, "on_the_dopant_percent": 2.0}, "valence_edge": {"shift_eV": -0.102, "weight_kept_percent": 99, "on_the_dopant_percent": 4.9}, "free_electrons": {"with_the_dopant": {"fermi_level_above_the_conduction_edge_eV": 1.361, "fermi_level_above_the_valence_edge_eV": 2.069, "absorption_edge's_rise_eV": 1.533, "optical_mass_in_electron_masses": 0.271, "unscreened_plasma_energy_eV": 2.38}, "undoped_in_a_uniform_background": {"gap_change_eV": -0.037, "fermi_level_above_the_conduction_edge_eV": 1.399, "absorption_edge's_rise_eV": 1.479, "optical_mass_in_electron_masses": 0.27, "unscreened_plasma_energy_eV": 2.38}, "undoped_with_rigid_bands": {"fermi_level_above_the_conduction_edge_eV": 1.391, "absorption_edge's_rise_eV": 1.508, "optical_mass_in_electron_masses": 0.271, "unscreened_plasma_energy_eV": 2.38, "states_at_the_fermi_level_per_eV_cm3": 5.5e+21}}, "band_at_the_fermi_surface": {"slope_over_the_undoped_band's": 1.0, "at_each_pair_of_k_points": [1.0, 1.0, 1.0, 1.0], "with_only_the_seven_nearest_put_down_to_the_array": 1.0, "with_the_array's_own_slowing": 0.99, "weight_kept_percent": 98, "on_the_dopant_percent": 3.1, "mostly_in_its_shell": "p", "on_the_replaced_atom_when_undoped_percent": 3.1}, "scattering_potential_for_electrons_eV_ang3": 19.0}, "LAK, a meta-GGA made for gaps and bonding": {"k_mesh": "6×6×6, shifted off Γ", "spin": "It was run without spin.", "outcome": "Each dopant gives 1 free electron to the host's conduction band, or 1.1×10²¹ cm⁻³.", "gap_change_eV": 0.059, "conduction_edge": {"shift_eV": -0.037, "weight_kept_percent": 99, "on_the_dopant_percent": 2.1}, "valence_edge": {"shift_eV": -0.095, "weight_kept_percent": 99, "on_the_dopant_percent": 4.9}, "free_electrons": {"with_the_dopant": {"fermi_level_above_the_conduction_edge_eV": 1.285, "fermi_level_above_the_valence_edge_eV": 1.933, "absorption_edge's_rise_eV": 1.445, "optical_mass_in_electron_masses": 0.269, "unscreened_plasma_energy_eV": 2.39}, "undoped_in_a_uniform_background": {"gap_change_eV": -0.014, "fermi_level_above_the_conduction_edge_eV": 1.318, "absorption_edge's_rise_eV": 1.405, "optical_mass_in_electron_masses": 0.269, "unscreened_plasma_energy_eV": 2.39}, "undoped_with_rigid_bands": {"fermi_level_above_the_conduction_edge_eV": 1.318, "absorption_edge's_rise_eV": 1.419, "optical_mass_in_electron_masses": 0.268, "unscreened_plasma_energy_eV": 2.39, "states_at_the_fermi_level_per_eV_cm3": 5.4e+21}}, "band_at_the_fermi_surface": {"slope_over_the_undoped_band's": 1.0, "at_each_pair_of_k_points": [0.99, 1.0, 1.0, 1.0], "with_only_the_seven_nearest_put_down_to_the_array": 1.0, "with_the_array's_own_slowing": 0.99, "weight_kept_percent": 97, "on_the_dopant_percent": 2.8, "mostly_in_its_shell": "p", "on_the_replaced_atom_when_undoped_percent": 2.9}, "scattering_potential_for_electrons_eV_ang3": 16.0}}, "run_times": ["PBEsol relaxation of a doped cell in VASP, 6 runs (64 atoms): 264 to 582 s each on 8 vCPUs (AMD EPYC, Intel Xeon).", "r²SCAN relaxation of a doped cell in VASP, 2 runs (64 atoms): 648 to 3,035 s each on 32 vCPUs (AMD EPYC).", "r²SCAN relaxation of a doped cell in VASP (32 atoms): 451 s on 8 vCPUs (Intel Xeon).", "r²SCAN bands of the doped cell in VASP (32 atoms): 799 s on 16 vCPUs (AMD EPYC).", "r²SCAN stress of the doped cell in VASP (32 atoms): 981 s on 16 vCPUs (AMD EPYC).", "r²SCAN stress of the undoped cell in VASP (32 atoms): 982 s on 16 vCPUs (AMD EPYC).", "r²SCAN bands of the undoped cell in VASP (32 atoms): 866 s on 16 vCPUs (AMD EPYC).", "r²SCAN bands of the undoped cell with carriers in a uniform background in VASP (32 atoms): 620 s on 16 vCPUs (AMD EPYC).", "TASK bands of the doped cell in VASP (32 atoms): 582 s on 16 vCPUs (AMD EPYC).", "TASK bands of the undoped cell in VASP (32 atoms): 828 s on 16 vCPUs (AMD EPYC).", "TASK bands of the undoped cell with carriers in a uniform background in VASP (32 atoms): 881 s on 16 vCPUs (AMD EPYC).", "LAK bands of the doped cell in VASP (32 atoms): 585 s on 16 vCPUs (AMD EPYC).", "LAK bands of the undoped cell in VASP (32 atoms): 733 s on 16 vCPUs (AMD EPYC).", "LAK bands of the undoped cell with carriers in a uniform background in VASP (32 atoms): 750 s on 16 vCPUs (AMD EPYC).", "HSE06 bands of the doped cell in VASP (32 atoms): 1,964 s on 32 vCPUs (AMD EPYC).", "HSE06 bands of the undoped cell in VASP (32 atoms): 1,824 s on 32 vCPUs (AMD EPYC).", "HSE06 bands of the undoped cell with carriers in a uniform background in VASP (32 atoms): 1,968 s on 32 vCPUs (AMD EPYC)."]}